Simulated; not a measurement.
{"formula": "Pt", "space_group": "Fm-3m", "property": "phonon-limited electrical resistivity", "method": {"name": "Harmonic phonons and their coupling to the electrons by linear response in r²SCAN, without spin–orbit coupling, and then the Boltzmann equation, whose result our own script scales to the converged plasma energy", "program": "dft", "known_error": "In our tests it gave 0.8 to 1.4 times the measured resistivities of 15 elements, and over twice that of Cd."}, "notes": ["The mesh of phonons stands for a supercell 14 Å wide. The electrons' smearing of 0.4 eV, with which the phonons were calculated, can hide a weak charge-density wave.", "The wire is a square one, whose walls scatter every electron diffusely.", "Spin fluctuations are left out, and if they are strong here they would add to the resistivity. Spin–orbit coupling is left out, which may matter with Pt.", "In our tests on 20 superconductors, λ in r²SCAN was typically 1.5 times the value inferred from experiment."], "caution": "Some of these results are doubtful; see the notes after them.", "values": {"resistivity_300K_microohm_cm": 9.3, "resistivity_rise_300K_percent_per_K": 0.35, "resistivity_77K_microohm_cm": 1.9, "resistivity_of_8nm_wire_along_best_of_three_axes_300K_microohm_cm": 16, "current_weighted_mean_free_path_300K_nm": 5.5, "drude_lifetime_300K_fs": 6.7, "electronic_thermal_conductivity_by_wiedemann_franz_300K_W_per_m_K": 79, "plasma_energy_eV": 8.9, "root_mean_square_fermi_speed_1e6_m_per_s": 0.48, "states_of_both_spins_at_fermi_level_per_eV_per_atom": 2.02, "electron_phonon_coupling_lambda": 0.61, "transport_electron_phonon_coupling": 0.67, "phonon_energy_below_which_half_of_the_transport_coupling_lies_meV": 11}, "measured": ["The measured resistivity is 10.5 μΩ cm, at 293 K (quoted by Wikipedia).", "A measured resistivity includes scattering by defects, and in a magnet by spins.", "Measured: electron–phonon coupling constant 0.6 (empirical, from tunnelling, Tc and specific heat).", "Measured: plasma energy 6.6 eV (300 K, infrared Drude fit).", "Measured: plasma energy 5.15 eV (fcc, optical).", "Measured: resistivity 9.81 μΩ cm (bulk).", "Measured: resistivity 10.7 μΩ cm (bulk value)."], "structure": {"cell": {"a": 3.94}, "sites": [["Pt", "4a", 0, 0, 0]], "relaxed_in": "r²SCAN", "starting_structure": "a measured one from the Crystallography Open Database"}, "ground_state": {"method": "r²SCAN", "program": "dft", "energy_above_hull_meV_per_atom": 0, "magnetic_order": "none"}, "notes_on_the_results": {"notes": ["In μΩ cm, the resistivity is 1207 times the transport coupling, λ_tr, over the square of the plasma energy in eV, times 0.98 for how fully 300 K excites the phonons, and times 0.93 for the rest: the current favours the states that scatter least, and the bands change within kT of the Fermi level. The rise with temperature and the value at 77 K are by Ziman's formula, which at 77 K lay 10 to 80% above the full Boltzmann equation in our tests.", "The mean free path isn't scaled to the converged plasma energy, and its convergence with the mesh for the Fermi surface wasn't checked. With an eighth of the points on the mesh for the Fermi surface, the resistivity comes out 2% higher, and the wire's differs by 2%. The full mesh's density of states is within 3% of the converged one. The phonons' own mesh wasn't refined. The phonons were calculated directly at none of the wavevectors that would double the primitive cell, so an instability there could be missed.", "The remaining notes are on the crystal's structure and ground state.", "Learned potentials relaxed some other structures of this formula and put them higher, and DFT didn't calculate them, so one may still be lower."]}, "run_times": {"this_property": ["r²SCAN single point (1 atom, 8×8×8 k-mesh): 1 s on 4 vCPUs (AMD EPYC).", "r²SCAN relaxation, 2 runs (1 atom, 4 steps): 3 s (18×18×18 k-mesh) and 11 s (24×24×24 k-mesh) on 4 vCPUs.", "r²SCAN DFPT electron–phonon coupling with its ground state, Boltzmann resistivity and Eliashberg equations (1 atom, 15×15×15 k-mesh, 5×5×5 q-mesh, 42×42×42 fine k- and q-mesh): 11 min on 16 vCPUs (AMD EPYC).", "Together these used 2.9 vCPU-hours."]}}